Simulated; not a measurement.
{"material": "TiSi₂ on InGaAs₂(110)", "family": "semiconductors under one contact", "design": {"semiconductor": "InGaAs2", "face": "(110)", "contact": "TiSi2"}, "name": "TiSi₂ on InGaAs₂(110)", "semiconductor": "InGaAs2", "semiconductor_face": "(110)", "contact": "TiSi2", "contact_structure": "C54", "contact_space_group": "Fddd", "spin": "none, so any magnetic order is left out", "terminating_element": null, "segregated_element": null, "method": "Periodic cells of alternating semiconductor and contact, each with two interfaces and its own orientation of the contact, which takes the strain. The learned potential PET-MAD chose each cell's endings and arrangement. Our DFT code then relaxed all but the semiconductor's middle in r²SCAN (PAW, 480 eV). A barrier joins r²SCAN's Fermi level to the bulk's HSE06 band edges through the electrostatic potential in that middle, with spin–orbit coupling in the valence edge. It and the interface energy are means of the cell's two interfaces. The interface energy is against the bulk semiconductor and the strained contact, whose strain energy is the learned potential's, at the chemical potentials given, which are in the middle of any range that is left free, and against the pure element for any added atoms. That with no reservoir has each cell at the potentials that favour it least, of those that the two crystals allow with the difference between the two mixed elements held as given. A relaxation has settled once its forces are under 0.12 eV/Å and the next step promises under 0.03 eV, or once they are under 0.35 eV/Å and two steps have gained under 0.03 eV.", "check_against_measurements": {"summary": "The calculated electron barriers were compared with 84 published values, for cleanly laid metals and a few silicides on 16 semiconductors, and their difference between two semiconductors under one contact was 0.42 eV off (root mean square), or 0.38 eV without two partly finished cases. Diamond, SiC, GaN and ZnO were then set aside, as their barriers had been 0.6 to 1.2 eV off in separate checks of changing the contact, and on the other eleven it was 0.30 eV off, against 0.58 eV for predicting none, with barriers that were 0.16 eV too low on average, and nearly 0.4 eV on ZnS, ZnTe and CdTe. The difference between two contacts on one III–V crystal was worse than predicting none, and so was that between two nitrides or other such compounds on Si or Ge. On Ge, counting a later comparison, six of the seven contacts that were calculated under 0.35 eV measure 0.49 to 0.60. The ordered alloys, InAs, GaSb, AlSb, AlP, BP, BAs, BeTe, CdSe, the polar faces of CdS, compound contacts on any of these but Si and Ge, hole barriers, interface energies and the effect of changing the face are unchecked.", "properties": {"electron barrier": {"bar": "missed, with an error in a change of 0.42 eV, against a bar of 0.40 and 1.50 for predicting no change, once two partly finished cases are counted", "least_change_taken_as_resolved": "0.45 eV"}}, "failed": {"a barrier's change between two contacts on one III–V crystal": "an error in a change of 0.22 eV, against a bar of 0.40 and 0.17 for predicting no change", "a barrier's change between two nitrides or other such compounds on Si or Ge": "an error in a change of 0.36 eV, against a bar of 0.40 and 0.26 for predicting no change"}}, "notes": ["arsenic's chemical potential is against its layers as r²SCAN relaxed them, which lie much further apart than in grey arsenic", "every interface is clean and at 0 K; the search lets the outer 3 to 4 Å of each crystal mix, which for a reactive metal can take up most or all of the contact, as that may be only 11 Å thick", "the search is short and can miss the lowest arrangement, and the barriers have no image lowering or band bending", "the k-mesh is shifted to leave out the zone's centre, so states at a band's very edge aren't sampled; a negative barrier means that the Fermi level lies in the band, and its size is rough", "VASP supplied the band edges' small steps from the k-mesh to the true extrema, and the spin–orbit shift", "the two mixed elements' chemical potentials differ as the energies of formation of InAs and GaAs do, or as nearly as the contact allows", "InGaAs₂ is an ordered crystal, which stands for the alloy with equal parts"], "caution": "Some of these results are doubtful; see the notes after them.", "electron_barrier_eV": -0.14, "hole_barrier_eV": 0.66, "hse06_band_gap_eV": 0.52, "interface_energy_J_per_m2": 1.38, "interface_energy_with_no_reservoir_J_per_m2": 1.71, "values_are": "means over the cells", "cells_without_a_result": 0, "barrier_standard_error_eV": 0.07, "barrier_standard_error_is": "from the 0.14 eV by which such a contact's cells usually scatter", "chemical_potentials_against_the_elements_eV": {"In": -0.36, "Ga": -0.49, "As": -0.36, "Ti": -0.79, "Si": -0.4}, "cells": [{"contact_face": "(010)", "contact_strains_percent": [-0.9, -2.5], "area_angstrom2": 98.4, "formula": "As48Ga22In24Si63Ti36", "electron_barrier_eV": -0.1, "hole_barrier_eV": 0.62, "interface_energy_J_per_m2": 1.33, "k_mesh": [4, 2, 1], "largest_force_eV_per_angstrom": 0.027, "relaxation_settled": true, "thickest_mixed_layer_angstrom": 0.8, "contact_atoms": 99, "contact_atoms_over_3.6_angstrom_from_the_semiconductors": 64, "structure_from_the_learned_potential": {"lattice_angstrom": [[-8.308, 0.0, 0.0], [-4.154, -11.84, 0.0], [3.372, 3.488, 38.217]], "species": ["Si", "Si", "Si", "Si", "Si", "Ti", "Ti", "Ti", "Ti", "Ti", "Si", "Si", "Si", "Si", "Si", "Si", "Si", "Si", "Si", "Ti", "Ti", "Ti", "Ti", "Ti", "Si", "As", "As", "As", "Ga", "Ti", "Ga", "As", "As", "As", "In", "In", "In", "In", "As", "Ga", "Ga", "Ga", "As", "Ga", "As", "As", "As", "As", "In", "As", "In", "As", "In", "As", "In", "Ga", "As", "Ga", "As", "Ga", "As", "Ga", "As", "As", "In", "As", "In", "As", "In", "As", "In", "Ga", "As", "Ga", "As", "Ga", "As", "Ga", "As", "As", "In", "As", "In", "As", "In", "As", "In", "Ga", "As", "Ga", "As", "Ga", "As", "Ga", "As", "As", "As", "As", "As", "In", "In", "In", "In", "Ga", "Ga", "Ga", "Ga", "As", "As", "As", "As", "As", "In", "As", "In", "As", "In", "In", "As", "Si", "As", "Si", "Si", "Si", "Ti", "Ti", "Ti", "Ti", "Ti", "Si", "Si", "Si", "Si", "Si", "Si", "Si", "Si", "Si", "Ti", "Ti", "Ti", "Ti", "Ti", "Si", "Si", "Si", "Si", "Si", "Si", "Si", "Si", "Si", "Si", "Ti", "Ti", "Ti", "Ti", "Ti", "Si", "Si", "Si", "Si", "Si", "Si", "Si", "Si", "Si", "Si", "Ti", "Ti", "Ti", "Ti", "Ti", "Si", "Si", "Si", "Si", "Si", "Si", "Si", "Si", "Si", "Si", "Ti", "Ti", "Ti", "Ti", "Ti", "Si", "Si", "Si", "Si", "Si"], "cartesian_positions_angstrom": [[-7.715, -7.29, -14.9], [-7.716, -2.636, -14.899], [-3.533, -4.974, -14.825], [-3.561, -9.728, -14.845], [-3.587, -0.221, -14.807], [-9.8, -8.498, -14.223], [-5.633, -1.489, -14.149], [-5.605, -6.157, -14.128], [-5.653, -10.885, -14.087], [-1.476, -3.771, -14.09], [-7.643, -9.609, -13.623], [-7.736, -0.239, -13.606], [-7.677, -4.987, -13.421], [-3.526, -2.58, -13.259], [-3.578, -7.39, -13.259], [-9.74, -6.148, -13.15], [-5.566, -3.754, -12.917], [-5.67, -8.46, -12.862], [-1.467, -1.391, -12.758], [-3.512, -9.818, -12.135], [-7.782, -7.326, -12.081], [-3.649, -0.161, -12.039], [-3.528, -5.057, -12.044], [-7.728, -2.726, -12.063], [-6.191, -0.39, -11.896], [-9.199, -9.696, -11.884], [-9.63, -4.244, -11.338], [-5.783, -10.671, -11.305], [-6.127, -5.5, -11.2], [-10.39, -7.402, -11.136], [-8.267, -0.457, -10.69], [-4.135, -6.722, -9.676], [-4.215, -1.185, -9.563], [-8.523, -7.369, -9.375], [-6.082, -3.124, -9.519], [-6.137, -8.574, -9.566], [-10.725, -9.319, -9.288], [-2.311, -2.916, -9.218], [-8.285, -1.776, -8.751], [-4.047, -0.031, -7.343], [-8.298, -5.937, -7.307], [-4.151, -5.906, -7.263], [-6.186, -10.329, -7.425], [-8.358, 0.061, -7.132], [-6.204, -4.574, -7.302], [-2.091, -4.6, -7.242], [-10.361, -10.616, -7.139], [-8.308, -7.283, -5.193], [-10.385, -8.88, -5.193], [-4.154, -7.283, -5.193], [-6.231, -8.88, -5.193], [-4.154, -1.363, -5.193], [-6.231, -2.96, -5.193], [-8.308, -1.363, -5.193], [-2.077, -2.96, -5.193], [-8.308, -5.92, -3.116], [-10.385, -10.478, -3.116], [-4.154, -5.92, -3.116], [-6.231, -10.478, -3.116], [-4.154, 0.0, -3.116], [-6.231, -4.557, -3.116], [-8.308, 0.0, -3.116], [-2.077, -4.557, -3.116], [-8.308, -7.283, -1.038], [-10.385, -8.88, -1.038], [-4.154, -7.283, -1.038], [-6.231, -8.88, -1.038], [-4.154, -1.363, -1.038], [-6.231, -2.96, -1.038], [-8.308, -1.363, -1.038], [-2.077, -2.96, -1.038], [-8.308, -5.92, 1.038], [-10.385, -10.478, 1.038], [-4.154, -5.92, 1.038], [-6.231, -10.478, 1.038], [-4.154, 0.0, 1.038], [-6.231, -4.557, 1.038], [-8.308, 0.0, 1.038], [-2.077, -4.557, 1.038], [-8.308, -7.283, 3.116], [-10.385, -8.88, 3.116], [-4.154, -7.283, 3.116], [-6.231, -8.88, 3.116], [-4.154, -1.363, 3.116], [-6.231, -2.96, 3.116], [-8.308, -1.363, 3.116], [-2.077, -2.96, 3.116], [-8.308, -5.92, 5.193], [-10.385, -10.478, 5.193], [-4.154, -5.92, 5.193], [-6.231, -10.478, 5.193], [-4.154, 0.0, 5.193], [-6.231, -4.557, 5.193], [-8.308, 0.0, 5.193], [-2.077, -4.557, 5.193], [-4.159, -1.371, 7.227], [-8.286, -1.392, 7.255], [-4.161, -7.292, 7.251], [-8.313, -7.289, 7.344], [-2.072, -2.941, 7.235], [-6.236, -8.88, 7.269], [-6.222, -2.984, 7.276], [-10.395, -8.892, 7.302], [-4.196, 0.029, 9.248], [-8.334, -0.085, 9.335], [-4.17, -5.944, 9.31], [-8.315, -5.85, 9.394], [-6.23, -10.508, 9.322], [-2.095, -4.574, 9.284], [-10.425, -10.5, 9.403], [-6.226, -4.533, 9.401], [-4.117, -1.414, 11.203], [-2.055, -2.965, 11.304], [-3.965, -7.175, 11.419], [-5.358, -9.38, 11.524], [-8.403, -1.191, 11.645], [-6.3, -2.935, 11.532], [-10.29, -9.07, 11.65], [-8.226, -6.509, 11.996], [-6.436, -5.204, 13.123], [-6.315, 0.003, 13.146], [-6.968, -10.496, 13.275], [-10.023, -6.17, 13.562], [-2.723, -4.014, 13.622], [-4.363, -1.401, 13.704], [-4.385, -11.038, 13.745], [-8.493, -3.901, 13.733], [-4.275, -6.198, 13.78], [-8.474, -8.544, 13.793], [-6.412, -2.689, 14.532], [-10.597, -9.691, 14.571], [-6.395, -7.399, 14.59], [-2.252, -0.399, 14.7], [-4.36, -8.599, 15.003], [-8.491, -1.532, 15.026], [-8.545, -10.922, 15.097], [-4.398, -3.825, 15.15], [-8.45, -6.218, 15.264], [-10.567, -7.453, 15.833], [-6.443, -0.304, 15.816], [-6.411, -5.037, 15.838], [-6.411, -9.776, 15.853], [-2.281, -2.646, 15.86], [-4.313, -6.23, 16.529], [-8.487, -8.601, 16.598], [-4.346, -10.968, 16.554], [-4.364, -1.456, 16.584], [-8.518, -3.862, 16.52], [-2.262, -5.048, 17.124], [-6.409, -7.404, 17.147], [-10.581, -9.787, 17.145], [-2.27, -0.294, 17.186], [-6.432, -2.67, 17.129], [-8.506, -6.227, 17.904], [-4.34, -8.597, 17.872], [-8.502, -10.951, 17.906], [-8.501, -1.49, 17.875], [-4.332, -3.849, 17.861], [-10.578, -7.416, 18.618], [-6.414, -9.772, 18.628], [-6.427, -0.302, 18.615], [-2.264, -2.676, 18.622], [-6.414, -5.038, 18.612], [-4.338, -6.226, 19.203], [-8.496, -8.59, 19.234], [-4.345, -10.96, 19.238], [-4.341, -1.485, 19.22], [-8.501, -3.86, 19.212], [-6.413, -7.405, 19.961], [-10.58, -9.776, 19.96], [-2.26, -0.31, 19.962], [-6.425, -2.666, 19.926], [-2.263, -5.044, 19.941], [-4.345, -8.594, 20.705], [-8.493, -10.957, 20.681], [-8.491, -1.488, 20.687], [-4.341, -3.852, 20.651], [-8.499, -6.228, 20.695], [-10.581, -7.406, 21.29], [-6.411, -9.785, 21.291], [-6.421, -0.288, 21.288], [-2.252, -2.684, 21.284], [-6.431, -5.03, 21.25], [-8.495, -8.602, 21.996], [-4.334, -10.956, 22.061], [-4.331, -1.48, 21.985], [-8.5, -3.864, 22.066], [-4.366, -6.216, 21.987], [-10.577, -9.763, 22.791], [-2.25, -0.328, 22.757], [-6.415, -2.652, 22.637], [-2.28, -5.046, 22.762], [-6.428, -7.417, 22.762]]}, "structure_relaxed_in_r2scan": {"lattice_angstrom": [[-8.308, 0.0, 0.0], [-4.154, -11.84, 0.0], [3.388, 3.555, 38.278]], "species": ["Si", "Si", "Si", "Si", "Si", "Ti", "Ti", "Ti", "Ti", "Ti", "Si", "Si", "Si", "Si", "Si", "Si", "Si", "Si", "Si", "Ti", "Ti", "Ti", "Ti", "Ti", "Si", "As", "As", "As", "Ga", "Ti", "Ga", "As", "As", "As", "In", "In", "In", "In", "As", "Ga", "Ga", "Ga", "As", "Ga", "As", "As", "As", "As", "In", "As", "In", "As", "In", "As", "In", "Ga", "As", "Ga", "As", "Ga", "As", "Ga", "As", "As", "In", "As", "In", "As", "In", "As", "In", "Ga", "As", "Ga", "As", "Ga", "As", "Ga", "As", "As", "In", "As", "In", "As", "In", "As", "In", "Ga", "As", "Ga", "As", "Ga", "As", "Ga", "As", "As", "As", "As", "As", "In", "In", "In", "In", "Ga", "Ga", "Ga", "Ga", "As", "As", "As", "As", "As", "In", "As", "In", "As", "In", "In", "As", "Si", "As", "Si", "Si", "Si", "Ti", "Ti", "Ti", "Ti", "Ti", "Si", "Si", "Si", "Si", "Si", "Si", "Si", "Si", "Si", "Ti", "Ti", "Ti", "Ti", "Ti", "Si", "Si", "Si", "Si", "Si", "Si", "Si", "Si", "Si", "Si", "Ti", "Ti", "Ti", "Ti", "Ti", "Si", "Si", "Si", "Si", "Si", "Si", "Si", "Si", "Si", "Si", "Ti", "Ti", "Ti", "Ti", "Ti", "Si", "Si", "Si", "Si", "Si", "Si", "Si", "Si", "Si", "Si", "Ti", "Ti", "Ti", "Ti", "Ti", "Si", "Si", "Si", "Si", "Si"], "cartesian_positions_angstrom": [[-7.712, -7.356, -14.929], [-7.733, -2.679, -14.938], [-3.558, -5.026, -14.872], [-3.57, -9.79, -14.874], [-3.589, -0.277, -14.868], [-9.817, -8.549, -14.217], [-5.638, -1.526, -14.192], [-5.611, -6.213, -14.132], [-5.672, -10.935, -14.109], [-1.489, -3.826, -14.148], [-7.678, -9.679, -13.685], [-7.781, -0.345, -13.641], [-7.678, -5.013, -13.48], [-3.532, -2.62, -13.367], [-3.598, -7.454, -13.278], [-9.745, -6.177, -13.112], [-5.585, -3.805, -12.958], [-5.68, -8.545, -12.872], [-1.493, -1.449, -12.748], [-3.511, -9.892, -12.174], [-7.767, -7.371, -12.106], [-3.657, -0.216, -12.104], [-3.548, -5.11, -12.079], [-7.739, -2.725, -12.082], [-6.184, -0.42, -11.975], [-9.216, -9.73, -11.908], [-9.74, -4.095, -11.371], [-5.785, -10.856, -11.345], [-6.159, -5.472, -11.167], [-10.39, -7.469, -11.14], [-7.971, -0.153, -10.474], [-4.137, -6.733, -9.675], [-4.252, -1.166, -9.557], [-8.478, -7.362, -9.466], [-6.103, -3.123, -9.518], [-6.092, -8.638, -9.668], [-10.887, -9.453, -9.369], [-2.294, -2.816, -9.207], [-8.262, -1.706, -8.753], [-4.062, -0.025, -7.349], [-8.287, -5.96, -7.341], [-4.142, -5.903, -7.285], [-6.201, -10.319, -7.434], [-8.353, 0.09, -7.099], [-6.205, -4.571, -7.292], [-2.074, -4.584, -7.266], [-10.356, -10.573, -7.147], [-8.308, -7.283, -5.193], [-10.385, -8.88, -5.193], [-4.154, -7.283, -5.193], [-6.231, -8.88, -5.193], [-4.154, -1.363, -5.193], [-6.231, -2.96, -5.193], [-8.308, -1.363, -5.193], [-2.077, -2.96, -5.193], [-8.308, -5.92, -3.116], [-10.385, -10.478, -3.116], [-4.154, -5.92, -3.116], [-6.231, -10.478, -3.116], [-4.154, 0.0, -3.116], [-6.231, -4.557, -3.116], [-8.308, 0.0, -3.116], [-2.077, -4.557, -3.116], [-8.308, -7.283, -1.038], [-10.385, -8.88, -1.038], [-4.154, -7.283, -1.038], [-6.231, -8.88, -1.038], [-4.154, -1.363, -1.038], [-6.231, -2.96, -1.038], [-8.308, -1.363, -1.038], [-2.077, -2.96, -1.038], [-8.308, -5.92, 1.038], [-10.385, -10.478, 1.038], [-4.154, -5.92, 1.038], [-6.231, -10.478, 1.038], [-4.154, 0.0, 1.038], [-6.231, -4.557, 1.038], [-8.308, 0.0, 1.038], [-2.077, -4.557, 1.038], [-8.308, -7.283, 3.116], [-10.385, -8.88, 3.116], [-4.154, -7.283, 3.116], [-6.231, -8.88, 3.116], [-4.154, -1.363, 3.116], [-6.231, -2.96, 3.116], [-8.308, -1.363, 3.116], [-2.077, -2.96, 3.116], [-8.308, -5.92, 5.193], [-10.385, -10.478, 5.193], [-4.154, -5.92, 5.193], [-6.231, -10.478, 5.193], [-4.154, 0.0, 5.193], [-6.231, -4.557, 5.193], [-8.308, 0.0, 5.193], [-2.077, -4.557, 5.193], [-4.16, -1.368, 7.224], [-8.292, -1.39, 7.253], [-4.158, -7.296, 7.243], [-8.31, -7.299, 7.333], [-2.075, -2.943, 7.243], [-6.229, -8.889, 7.281], [-6.224, -2.981, 7.277], [-10.393, -8.902, 7.311], [-4.199, 0.029, 9.251], [-8.342, -0.084, 9.346], [-4.185, -5.953, 9.312], [-8.31, -5.857, 9.393], [-6.233, -10.504, 9.336], [-2.096, -4.604, 9.261], [-10.435, -10.503, 9.408], [-6.233, -4.54, 9.384], [-4.127, -1.448, 11.168], [-2.074, -2.988, 11.275], [-4.004, -7.174, 11.417], [-5.367, -9.372, 11.563], [-8.405, -1.22, 11.642], [-6.3, -2.954, 11.535], [-10.27, -9.047, 11.635], [-8.234, -6.457, 12.004], [-6.424, -5.172, 13.122], [-6.345, -0.007, 13.118], [-7.014, -10.519, 13.269], [-10.014, -6.102, 13.59], [-2.738, -3.965, 13.613], [-4.349, -1.35, 13.688], [-4.397, -11.03, 13.806], [-8.497, -3.876, 13.747], [-4.243, -6.167, 13.788], [-8.479, -8.511, 13.79], [-6.409, -2.649, 14.523], [-10.606, -9.666, 14.492], [-6.39, -7.397, 14.56], [-2.257, -0.37, 14.72], [-4.357, -8.591, 15.06], [-8.485, -1.539, 15.15], [-8.544, -10.873, 15.123], [-4.405, -3.792, 15.152], [-8.441, -6.202, 15.298], [-10.567, -7.423, 15.804], [-6.447, -0.278, 15.793], [-6.413, -5.007, 15.811], [-6.403, -9.767, 15.861], [-2.279, -2.649, 15.843], [-4.309, -6.194, 16.537], [-8.485, -8.568, 16.576], [-4.338, -10.948, 16.591], [-4.366, -1.448, 16.586], [-8.517, -3.856, 16.542], [-2.258, -5.036, 17.153], [-6.41, -7.379, 17.16], [-10.569, -9.762, 17.176], [-2.267, -0.276, 17.223], [-6.426, -2.654, 17.159], [-8.501, -6.208, 17.93], [-4.338, -8.578, 17.869], [-8.49, -10.932, 17.904], [-8.497, -1.472, 17.914], [-4.331, -3.831, 17.865], [-10.579, -7.402, 18.619], [-6.413, -9.748, 18.623], [-6.418, -0.279, 18.605], [-2.264, -2.662, 18.626], [-6.411, -5.02, 18.604], [-4.339, -6.211, 19.229], [-8.489, -8.573, 19.26], [-4.342, -10.94, 19.267], [-4.338, -1.471, 19.24], [-8.492, -3.842, 19.262], [-6.415, -7.388, 19.982], [-10.567, -9.756, 19.978], [-2.263, -0.296, 19.971], [-6.416, -2.65, 19.945], [-2.261, -5.031, 19.948], [-4.34, -8.579, 20.685], [-8.489, -10.95, 20.681], [-8.49, -1.469, 20.676], [-4.336, -3.833, 20.657], [-8.495, -6.207, 20.688], [-10.574, -7.385, 21.326], [-6.403, -9.768, 21.306], [-6.418, -0.274, 21.315], [-2.247, -2.668, 21.318], [-6.43, -5.012, 21.291], [-8.489, -8.587, 22.005], [-4.336, -10.942, 22.066], [-4.328, -1.467, 22.01], [-8.492, -3.845, 22.087], [-4.359, -6.197, 21.997], [-10.574, -9.748, 22.776], [-2.246, -0.313, 22.763], [-6.416, -2.632, 22.682], [-2.268, -5.028, 22.756], [-6.426, -7.402, 22.763]]}}, {"contact_face": "(010)", "contact_strains_percent": [0.1, -3.5], "area_angstrom2": 98.4, "formula": "As47Ga23In24Si69Ti40", "electron_barrier_eV": -0.08, "hole_barrier_eV": 0.6, "interface_energy_J_per_m2": 1.25, "rough_electron_barriers_at_the_semiconductors_upper_and_lower_faces_from_the_field_in_its_middle_eV": [0.01, -0.16], "k_mesh": [4, 2, 1], "largest_force_eV_per_angstrom": 0.079, "relaxation_settled": true, "thickest_mixed_layer_angstrom": 0.7, "contact_atoms": 109, "contact_atoms_over_3.6_angstrom_from_the_semiconductors": 72, "structure_from_the_learned_potential": {"lattice_angstrom": [[-8.308, 0.0, 0.0], [-4.154, -11.84, 0.0], [2.013, -5.302, 39.693]], "species": ["Si", "Si", "Si", "Si", "Si", "Ti", "Ti", "Ti", "Ti", "Ti", "Si", "Si", "Si", "Si", "Si", "Si", "Si", "Si", "As", "Si", "Ti", "Ti", "Ti", "Ti", "Ti", "As", "Ga", "Ga", "As", "In", "In", "As", "In", "As", "As", "In", "Ga", "Ga", "Ga", "As", "As", "Ga", "As", "As", "As", "In", "As", "In", "As", "In", "As", "In", "Ga", "As", "Ga", "As", "Ga", "As", "Ga", "As", "As", "In", "As", "In", "As", "In", "As", "In", "Ga", "As", "Ga", "As", "Ga", "As", "Ga", "As", "As", "In", "As", "In", "As", "In", "As", "In", "Ga", "As", "Ga", "As", "Ga", "As", "Ga", "As", "As", "As", "As", "As", "In", "In", "In", "In", "Ga", "Ga", "Ga", "As", "As", "Ga", "As", "As", "As", "As", "As", "In", "In", "In", "In", "As", "Ga", "As", "Ti", "Ti", "Ti", "Ti", "Ti", "Si", "Si", "Si", "Si", "Si", "Si", "Si", "Si", "Si", "Si", "Ti", "Ti", "Ti", "Ti", "Ti", "Si", "Si", "Si", "Si", "Si", "Si", "Si", "Si", "Si", "Si", "Ti", "Ti", "Ti", "Ti", "Ti", "Si", "Si", "Si", "Si", "Si", "Si", "Si", "Si", "Si", "Si", "Ti", "Ti", "Ti", "Ti", "Ti", "Si", "Si", "Si", "Si", "Si", "Si", "Si", "Si", "Si", "Si", "Ti", "Ti", "Ti", "Ti", "Ti", "Si", "Si", "Si", "Si", "Si", "Si", "Si", "Si", "Si", "Si", "Ti", "Ti", "Ti", "Ti", "Ti", "Si", "Si", "Si", "Si", "Si"], "cartesian_positions_angstrom": [[-8.244, -0.252, -14.484], [-8.237, -4.978, -14.475], [-8.238, -9.736, -14.495], [-4.096, -7.355, -14.481], [-4.082, -2.643, -14.444], [-8.222, -7.347, -13.788], [-4.067, -0.266, -13.691], [-8.244, -2.618, -13.69], [-4.116, -9.741, -13.674], [-4.081, -4.994, -13.623], [-10.327, -8.568, -13.156], [-1.948, -3.897, -12.923], [-6.234, -10.837, -12.936], [-6.141, -1.434, -12.916], [-6.164, -6.142, -12.887], [-6.188, -8.486, -12.521], [-10.279, -6.295, -12.457], [-10.234, -10.897, -12.419], [-2.017, -1.451, -12.356], [-6.232, -3.785, -12.266], [-8.21, -0.336, -11.703], [-4.054, -7.495, -11.716], [-8.347, -9.31, -11.688], [-4.081, -2.58, -11.591], [-8.258, -5.19, -11.615], [-3.925, -9.905, -10.96], [-3.551, -5.017, -10.886], [-8.171, -11.609, -10.794], [-8.243, -7.059, -9.632], [-6.274, -8.987, -9.608], [-6.375, -3.248, -9.566], [-8.31, -1.455, -9.367], [-1.966, -3.219, -9.426], [-4.225, -6.971, -9.235], [-4.193, -1.596, -9.165], [-10.387, -8.641, -9.323], [-8.289, -6.024, -7.298], [-8.311, -0.06, -7.305], [-4.152, 0.065, -7.222], [-6.2, -10.439, -7.366], [-10.406, -10.429, -7.355], [-4.164, -5.798, -7.12], [-6.273, -4.558, -7.288], [-2.025, -4.602, -7.215], [-8.308, -7.283, -5.193], [-10.385, -8.88, -5.193], [-4.154, -7.283, -5.193], [-6.231, -8.88, -5.193], [-4.154, -1.363, -5.193], [-6.231, -2.96, -5.193], [-8.308, -1.363, -5.193], [-2.077, -2.96, -5.193], [-8.308, -5.92, -3.116], [-10.385, -10.478, -3.116], [-4.154, -5.92, -3.116], [-6.231, -10.478, -3.116], [-4.154, 0.0, -3.116], [-6.231, -4.557, -3.116], [-8.308, 0.0, -3.116], [-2.077, -4.557, -3.116], [-8.308, -7.283, -1.038], [-10.385, -8.88, -1.038], [-4.154, -7.283, -1.038], [-6.231, -8.88, -1.038], [-4.154, -1.363, -1.038], [-6.231, -2.96, -1.038], [-8.308, -1.363, -1.038], [-2.077, -2.96, -1.038], [-8.308, -5.92, 1.038], [-10.385, -10.478, 1.038], [-4.154, -5.92, 1.038], [-6.231, -10.478, 1.038], [-4.154, 0.0, 1.038], [-6.231, -4.557, 1.038], [-8.308, 0.0, 1.038], [-2.077, -4.557, 1.038], [-8.308, -7.283, 3.116], [-10.385, -8.88, 3.116], [-4.154, -7.283, 3.116], [-6.231, -8.88, 3.116], [-4.154, -1.363, 3.116], [-6.231, -2.96, 3.116], [-8.308, -1.363, 3.116], [-2.077, -2.96, 3.116], [-8.308, -5.92, 5.193], [-10.385, -10.478, 5.193], [-4.154, -5.92, 5.193], [-6.231, -10.478, 5.193], [-4.154, 0.0, 5.193], [-6.231, -4.557, 5.193], [-8.308, 0.0, 5.193], [-2.077, -4.557, 5.193], [-8.315, -1.467, 7.181], [-4.159, -1.399, 7.253], [-8.307, -7.255, 7.255], [-4.16, -7.249, 7.309], [-10.392, -8.826, 7.227], [-6.229, -8.848, 7.261], [-6.214, -3.032, 7.329], [-2.11, -3.034, 7.33], [-8.29, 0.019, 9.091], [-4.164, 0.016, 9.255], [-8.309, -5.984, 9.38], [-10.407, -10.467, 9.258], [-6.198, -10.498, 9.313], [-4.185, -5.973, 9.443], [-6.242, -4.57, 9.498], [-2.095, -4.578, 9.507], [-8.252, -1.319, 11.178], [-8.334, -7.611, 11.261], [-4.184, -1.058, 11.453], [-10.533, -9.054, 11.486], [-2.246, -2.862, 11.544], [-6.193, -9.113, 11.545], [-6.02, -3.017, 11.675], [-4.192, -7.053, 11.731], [-12.023, -11.274, 12.833], [-8.327, -4.52, 12.978], [-4.088, -4.746, 13.546], [-8.288, -2.104, 13.575], [-8.348, -11.456, 13.612], [-8.264, -6.834, 13.669], [-4.163, -8.869, 13.636], [-6.275, -10.19, 14.192], [-2.186, -3.198, 14.32], [-6.188, -5.659, 14.414], [-6.215, -0.851, 14.404], [-10.351, -7.922, 14.49], [-6.112, -3.263, 14.633], [-2.11, -0.798, 14.766], [-10.378, -10.288, 14.891], [-10.346, -5.565, 14.922], [-6.222, -7.948, 15.058], [-4.173, -11.477, 15.568], [-8.263, -4.37, 15.622], [-4.155, -2.005, 15.646], [-8.32, -9.113, 15.698], [-4.125, -6.752, 15.739], [-8.294, -2.011, 16.355], [-4.151, -4.372, 16.406], [-8.308, -11.481, 16.41], [-4.137, -9.138, 16.438], [-8.305, -6.73, 16.454], [-10.377, -7.935, 17.013], [-6.221, -5.563, 16.978], [-2.062, -3.198, 16.953], [-6.241, -0.821, 16.944], [-6.226, -10.292, 16.953], [-10.377, -10.307, 17.752], [-6.223, -7.936, 17.766], [-2.071, -5.554, 17.742], [-6.225, -3.185, 17.723], [-2.072, -0.826, 17.663], [-8.304, -9.115, 18.45], [-4.146, -6.745, 18.466], [-8.296, -4.375, 18.42], [-4.144, -2.005, 18.413], [-4.159, -11.485, 18.403], [-8.305, -6.744, 19.093], [-4.154, -4.371, 19.076], [-8.309, -2.007, 19.056], [-8.296, -11.486, 19.07], [-4.143, -9.122, 19.09], [-6.223, -5.56, 19.788], [-2.072, -3.195, 19.765], [-6.229, -0.825, 19.765], [-6.228, -10.293, 19.776], [-10.38, -7.931, 19.8], [-6.225, -7.931, 20.541], [-2.077, -5.559, 20.53], [-6.231, -3.19, 20.516], [-2.073, -0.826, 20.496], [-10.381, -10.304, 20.538], [-8.305, -9.113, 21.133], [-4.149, -6.746, 21.14], [-8.304, -4.378, 21.115], [-4.15, -2.008, 21.095], [-4.158, -11.475, 21.113], [-8.302, -11.483, 21.859], [-4.148, -9.114, 21.88], [-8.305, -6.744, 21.862], [-4.151, -4.372, 21.861], [-8.305, -2.006, 21.844], [-6.232, -10.289, 22.564], [-10.379, -7.932, 22.583], [-6.225, -5.566, 22.57], [-2.067, -3.195, 22.545], [-6.234, -0.821, 22.554], [-6.223, -7.928, 23.226], [-2.08, -5.562, 23.214], [-6.232, -3.196, 23.204], [-2.068, -0.822, 23.175], [-10.38, -10.299, 23.233], [-4.145, -6.749, 23.95], [-8.305, -4.384, 23.906], [-4.155, -2.008, 23.86], [-4.154, -11.47, 23.931], [-8.305, -9.109, 23.929], [-4.139, -9.114, 24.705], [-8.317, -6.746, 24.643], [-4.152, -4.371, 24.678], [-8.302, -2.011, 24.618], [-8.317, -11.483, 24.663]]}, "structure_relaxed_in_r2scan": {"lattice_angstrom": [[-8.308, 0.0, 0.0], [-4.154, -11.84, 0.0], [2.007, -5.287, 39.707]], "species": ["Si", "Si", "Si", "Si", "Si", "Ti", "Ti", "Ti", "Ti", "Ti", "Si", "Si", "Si", "Si", "Si", "Si", "Si", "Si", "As", "Si", "Ti", "Ti", "Ti", "Ti", "Ti", "As", "Ga", "Ga", "As", "In", "In", "As", "In", "As", "As", "In", "Ga", "Ga", "Ga", "As", "As", "Ga", "As", "As", "As", "In", "As", "In", "As", "In", "As", "In", "Ga", "As", "Ga", "As", "Ga", "As", "Ga", "As", "As", "In", "As", "In", "As", "In", "As", "In", "Ga", "As", "Ga", "As", "Ga", "As", "Ga", "As", "As", "In", "As", "In", "As", "In", "As", "In", "Ga", "As", "Ga", "As", "Ga", "As", "Ga", "As", "As", "As", "As", "As", "In", "In", "In", "In", "Ga", "Ga", "Ga", "As", "As", "Ga", "As", "As", "As", "As", "As", "In", "In", "In", "In", "As", "Ga", "As", "Ti", "Ti", "Ti", "Ti", "Ti", "Si", "Si", "Si", "Si", "Si", "Si", "Si", "Si", "Si", "Si", "Ti", "Ti", "Ti", "Ti", "Ti", "Si", "Si", "Si", "Si", "Si", "Si", "Si", "Si", "Si", "Si", "Ti", "Ti", "Ti", "Ti", "Ti", "Si", "Si", "Si", "Si", "Si", "Si", "Si", "Si", "Si", "Si", "Ti", "Ti", "Ti", "Ti", "Ti", "Si", "Si", "Si", "Si", "Si", "Si", "Si", "Si", "Si", "Si", "Ti", "Ti", "Ti", "Ti", "Ti", "Si", "Si", "Si", "Si", "Si", "Si", "Si", "Si", "Si", "Si", "Ti", "Ti", "Ti", "Ti", "Ti", "Si", "Si", "Si", "Si", "Si"], "cartesian_positions_angstrom": [[-8.245, -0.262, -14.482], [-8.221, -4.996, -14.478], [-8.227, -9.753, -14.475], [-4.085, -7.376, -14.477], [-4.074, -2.66, -14.46], [-8.223, -7.363, -13.77], [-4.05, -0.296, -13.669], [-8.236, -2.636, -13.719], [-4.118, -9.752, -13.673], [-4.075, -5.01, -13.604], [-10.325, -8.586, -13.158], [-1.923, -3.925, -12.984], [-6.218, -10.874, -12.942], [-6.148, -1.445, -12.931], [-6.162, -6.166, -12.929], [-6.192, -8.502, -12.493], [-10.27, -6.32, -12.403], [-10.231, -10.912, -12.363], [-1.974, -1.494, -12.302], [-6.243, -3.786, -12.269], [-8.192, -0.358, -11.703], [-4.05, -7.545, -11.707], [-8.338, -9.355, -11.708], [-4.061, -2.616, -11.642], [-8.24, -5.199, -11.617], [-4.017, -9.94, -10.984], [-3.538, -5.056, -10.843], [-8.198, -11.65, -10.797], [-8.266, -6.991, -9.62], [-6.312, -8.933, -9.602], [-6.358, -3.238, -9.573], [-8.304, -1.448, -9.347], [-2.0, -3.175, -9.45], [-4.254, -6.983, -9.205], [-4.212, -1.591, -9.141], [-10.394, -8.656, -9.404], [-8.286, -6.006, -7.291], [-8.299, -0.043, -7.303], [-4.153, 0.075, -7.232], [-6.197, -10.428, -7.365], [-10.408, -10.406, -7.368], [-4.156, -5.776, -7.114], [-6.272, -4.544, -7.276], [-2.021, -4.576, -7.223], [-8.308, -7.283, -5.193], [-10.385, -8.88, -5.193], [-4.154, -7.283, -5.193], [-6.231, -8.88, -5.193], [-4.154, -1.363, -5.193], [-6.231, -2.96, -5.193], [-8.308, -1.363, -5.193], [-2.077, -2.96, -5.193], [-8.308, -5.92, -3.116], [-10.385, -10.478, -3.116], [-4.154, -5.92, -3.116], [-6.231, -10.478, -3.116], [-4.154, 0.0, -3.116], [-6.231, -4.557, -3.116], [-8.308, 0.0, -3.116], [-2.077, -4.557, -3.116], [-8.308, -7.283, -1.038], [-10.385, -8.88, -1.038], [-4.154, -7.283, -1.038], [-6.231, -8.88, -1.038], [-4.154, -1.363, -1.038], [-6.231, -2.96, -1.038], [-8.308, -1.363, -1.038], [-2.077, -2.96, -1.038], [-8.308, -5.92, 1.038], [-10.385, -10.478, 1.038], [-4.154, -5.92, 1.038], [-6.231, -10.478, 1.038], [-4.154, 0.0, 1.038], [-6.231, -4.557, 1.038], [-8.308, 0.0, 1.038], [-2.077, -4.557, 1.038], [-8.308, -7.283, 3.116], [-10.385, -8.88, 3.116], [-4.154, -7.283, 3.116], [-6.231, -8.88, 3.116], [-4.154, -1.363, 3.116], [-6.231, -2.96, 3.116], [-8.308, -1.363, 3.116], [-2.077, -2.96, 3.116], [-8.308, -5.92, 5.193], [-10.385, -10.478, 5.193], [-4.154, -5.92, 5.193], [-6.231, -10.478, 5.193], [-4.154, 0.0, 5.193], [-6.231, -4.557, 5.193], [-8.308, 0.0, 5.193], [-2.077, -4.557, 5.193], [-8.318, -1.459, 7.179], [-4.157, -1.392, 7.252], [-8.308, -7.252, 7.249], [-4.16, -7.253, 7.281], [-10.39, -8.833, 7.242], [-6.231, -8.852, 7.27], [-6.217, -3.024, 7.335], [-2.106, -3.035, 7.342], [-8.291, 0.026, 9.106], [-4.166, 0.037, 9.263], [-8.304, -5.964, 9.373], [-10.41, -10.452, 9.271], [-6.198, -10.482, 9.314], [-4.196, -5.973, 9.42], [-6.241, -4.553, 9.491], [-2.103, -4.58, 9.499], [-8.263, -1.349, 11.171], [-8.343, -7.588, 11.231], [-4.2, -1.039, 11.45], [-10.543, -9.03, 11.516], [-2.27, -2.855, 11.552], [-6.194, -9.083, 11.555], [-6.004, -3.036, 11.714], [-4.214, -7.077, 11.682], [-12.016, -11.303, 12.819], [-8.347, -4.518, 12.946], [-4.047, -4.867, 13.485], [-8.293, -2.109, 13.595], [-8.367, -11.427, 13.594], [-8.259, -6.822, 13.647], [-4.157, -8.925, 13.692], [-6.283, -10.178, 14.21], [-2.219, -3.215, 14.303], [-6.192, -5.654, 14.389], [-6.203, -0.86, 14.375], [-10.335, -7.942, 14.443], [-6.091, -3.259, 14.693], [-2.123, -0.819, 14.775], [-10.369, -10.3, 14.957], [-10.327, -5.575, 14.965], [-6.232, -7.936, 15.082], [-4.181, -11.46, 15.554], [-8.249, -4.362, 15.603], [-4.154, -1.997, 15.66], [-8.322, -9.106, 15.7], [-4.117, -6.766, 15.719], [-8.289, -2.002, 16.357], [-4.142, -4.377, 16.372], [-8.304, -11.471, 16.394], [-4.135, -9.136, 16.465], [-8.292, -6.73, 16.437], [-10.362, -7.937, 17.02], [-6.212, -5.568, 16.994], [-2.06, -3.197, 16.981], [-6.229, -0.816, 16.949], [-6.237, -10.285, 16.975], [-10.378, -10.3, 17.768], [-6.223, -7.93, 17.769], [-2.064, -5.558, 17.745], [-6.22, -3.186, 17.708], [-2.079, -0.83, 17.654], [-8.303, -9.112, 18.454], [-4.141, -6.745, 18.466], [-8.288, -4.378, 18.411], [-4.148, -1.998, 18.417], [-4.163, -11.486, 18.401], [-8.3, -6.742, 19.122], [-4.152, -4.368, 19.082], [-8.301, -2.012, 19.066], [-8.301, -11.484, 19.092], [-4.14, -9.121, 19.11], [-6.214, -5.558, 19.795], [-2.072, -3.197, 19.771], [-6.231, -0.823, 19.777], [-6.228, -10.296, 19.787], [-10.375, -7.931, 19.818], [-6.224, -7.93, 20.53], [-2.075, -5.556, 20.528], [-6.226, -3.187, 20.508], [-2.07, -0.829, 20.48], [-10.375, -10.302, 20.54], [-8.298, -9.113, 21.149], [-4.149, -6.748, 21.153], [-8.298, -4.38, 21.126], [-4.148, -2.007, 21.109], [-4.157, -11.475, 21.123], [-8.301, -11.482, 21.86], [-4.146, -9.113, 21.884], [-8.305, -6.744, 21.863], [-4.151, -4.373, 21.862], [-8.307, -2.011, 21.837], [-6.229, -10.293, 22.552], [-10.374, -7.93, 22.591], [-6.227, -5.566, 22.556], [-2.072, -3.192, 22.538], [-6.23, -0.824, 22.544], [-6.224, -7.927, 23.225], [-2.082, -5.558, 23.225], [-6.226, -3.2, 23.209], [-2.065, -0.822, 23.191], [-10.374, -10.301, 23.233], [-4.15, -6.748, 23.963], [-8.308, -4.378, 23.921], [-4.152, -2.005, 23.875], [-4.146, -11.473, 23.934], [-8.3, -9.116, 23.938], [-4.141, -9.109, 24.692], [-8.311, -6.747, 24.632], [-4.154, -4.371, 24.684], [-8.299, -2.003, 24.6], [-8.311, -11.489, 24.66]]}}, {"contact_face": "(001)", "contact_strains_percent": [0.6, -0.5], "area_angstrom2": 98.4, "formula": "As46Ga20In20Si78Ti40", "electron_barrier_eV": -0.12, "hole_barrier_eV": 0.64, "interface_energy_J_per_m2": 1.42, "k_mesh": [4, 2, 1], "largest_force_eV_per_angstrom": 0.1, "relaxation_settled": true, "thickest_mixed_layer_angstrom": 0.0, "contact_atoms": 118, "contact_atoms_over_3.6_angstrom_from_the_semiconductors": 86, "structure_from_the_learned_potential": {"lattice_angstrom": [[-8.308, 0.0, 0.0], [-4.154, -11.84, 0.0], [4.009, 0.896, 39.216]], "species": ["Si", "Si", "Si", "Si", "Si", "Ti", "Si", "Si", "Si", "Si", "Si", "Ti", "Ti", "Ti", "Ti", "Si", "Si", "Si", "Si", "Si", "Si", "Si", "Ti", "Ti", "Ti", "Ti", "Ti", "Si", "As", "As", "As", "As", "As", "As", "As", "In", "In", "In", "In", "Ga", "Ga", "Ga", "Ga", "As", "As", "As", "As", "As", "In", "As", "In", "As", "In", "As", "In", "Ga", "As", "Ga", "As", "Ga", "As", "Ga", "As", "As", "In", "As", "In", "As", "In", "As", "In", "Ga", "As", "Ga", "As", "Ga", "As", "Ga", "As", "As", "In", "As", "In", "As", "In", "As", "In", "Ga", "As", "Ga", "As", "Ga", "As", "Ga", "As", "As", "As", "As", "As", "In", "In", "In", "In", "Ga", "Ga", "Ga", "As", "As", "Ga", "As", "As", "As", "As", "As", "Si", "Ti", "Ti", "Ti", "Si", "Ti", "Ti", "Si", "Si", "Si", "Si", "Si", "Si", "Si", "Si", "Ti", "Si", "Si", "Si", "Si", "Ti", "Si", "Si", "Si", "Ti", "Ti", "Ti", "Si", "Si", "Si", "Si", "Si", "Si", "Si", "Si", "Si", "Si", "Si", "Si", "Si", "Ti", "Ti", "Ti", "Ti", "Ti", "Ti", "Ti", "Ti", "Ti", "Ti", "Si", "Si", "Si", "Si", "Si", "Si", "Si", "Si", "Si", "Si", "Si", "Si", "Si", "Si", "Si", "Si", "Si", "Si", "Si", "Si", "Ti", "Ti", "Ti", "Ti", "Ti", "Ti", "Ti", "Ti", "Ti", "Ti", "Si", "Si", "Si", "Si", "Si", "Si", "Si", "Si", "Si", "Si"], "cartesian_positions_angstrom": [[-7.052, -2.213, -14.276], [-9.636, -11.541, -14.266], [-9.694, -6.875, -14.23], [-6.916, -6.806, -14.224], [-1.469, -2.187, -14.215], [-8.309, -9.235, -14.262], [-5.529, -4.51, -14.2], [-6.921, -11.575, -14.212], [-11.106, -9.222, -14.213], [-2.788, -4.454, -14.18], [-5.55, -9.268, -14.207], [-12.436, -11.605, -14.21], [-4.238, -2.13, -14.176], [-4.167, -6.854, -14.186], [-8.339, -4.498, -14.113], [-6.324, -0.937, -12.474], [-1.39, -0.079, -12.214], [-9.716, -8.998, -12.206], [-6.933, -8.93, -12.198], [-2.81, -2.13, -12.142], [-2.663, -6.854, -12.126], [-5.591, -6.89, -12.101], [-4.162, -4.586, -12.058], [-8.293, -6.736, -12.034], [-4.164, -9.213, -12.034], [-8.426, -2.272, -11.957], [-8.281, -11.584, -11.973], [-9.904, -4.592, -11.964], [-6.795, -4.489, -11.874], [-10.562, -10.652, -10.831], [-6.278, -10.469, -10.589], [-4.113, -7.034, -9.68], [-4.1, -1.35, -9.622], [-8.303, -1.322, -9.483], [-8.319, -7.095, -9.38], [-6.225, -2.947, -9.499], [-2.009, -3.063, -9.489], [-10.346, -8.692, -9.041], [-6.184, -8.468, -8.799], [-4.155, -0.116, -7.362], [-4.167, -5.906, -7.284], [-8.301, -0.042, -7.285], [-8.316, -5.863, -7.254], [-6.229, -4.518, -7.36], [-2.095, -4.544, -7.325], [-10.376, -10.545, -7.2], [-6.226, -10.54, -7.185], [-8.308, -7.283, -5.193], [-10.385, -8.88, -5.193], [-4.154, -7.283, -5.193], [-6.231, -8.88, -5.193], [-4.154, -1.363, -5.193], [-6.231, -2.96, -5.193], [-8.308, -1.363, -5.193], [-2.077, -2.96, -5.193], [-8.308, -5.92, -3.116], [-10.385, -10.478, -3.116], [-4.154, -5.92, -3.116], [-6.231, -10.478, -3.116], [-4.154, 0.0, -3.116], [-6.231, -4.557, -3.116], [-8.308, 0.0, -3.116], [-2.077, -4.557, -3.116], [-8.308, -7.283, -1.038], [-10.385, -8.88, -1.038], [-4.154, -7.283, -1.038], [-6.231, -8.88, -1.038], [-4.154, -1.363, -1.038], [-6.231, -2.96, -1.038], [-8.308, -1.363, -1.038], [-2.077, -2.96, -1.038], [-8.308, -5.92, 1.038], [-10.385, -10.478, 1.038], [-4.154, -5.92, 1.038], [-6.231, -10.478, 1.038], [-4.154, 0.0, 1.038], [-6.231, -4.557, 1.038], [-8.308, 0.0, 1.038], [-2.077, -4.557, 1.038], [-8.308, -7.283, 3.116], [-10.385, -8.88, 3.116], [-4.154, -7.283, 3.116], [-6.231, -8.88, 3.116], [-4.154, -1.363, 3.116], [-6.231, -2.96, 3.116], [-8.308, -1.363, 3.116], [-2.077, -2.96, 3.116], [-8.308, -5.92, 5.193], [-10.385, -10.478, 5.193], [-4.154, -5.92, 5.193], [-6.231, -10.478, 5.193], [-4.154, 0.0, 5.193], [-6.231, -4.557, 5.193], [-8.308, 0.0, 5.193], [-2.077, -4.557, 5.193], [-8.289, -1.512, 7.096], [-4.188, -1.433, 7.157], [-8.293, -7.307, 7.191], [-4.162, -7.218, 7.365], [-10.434, -8.856, 7.304], [-6.187, -8.872, 7.315], [-2.109, -3.039, 7.376], [-6.209, -3.129, 7.435], [-8.357, 0.144, 8.82], [-4.201, 0.257, 8.891], [-8.296, -5.871, 9.168], [-10.507, -10.385, 9.481], [-6.22, -10.462, 9.527], [-4.057, -6.068, 9.631], [-2.038, -4.557, 9.618], [-6.219, -4.565, 9.866], [-8.368, -8.19, 10.618], [-4.457, -1.413, 10.72], [-8.302, -1.381, 10.746], [-3.808, -7.207, 11.978], [-10.511, -9.455, 12.102], [-2.224, -0.05, 12.125], [-6.402, -2.572, 12.173], [-4.931, -9.453, 12.223], [-6.431, -7.108, 12.256], [-2.263, -4.847, 12.253], [-7.752, -9.709, 12.317], [-5.035, 0.169, 12.322], [-7.846, -4.805, 12.361], [-7.822, 0.25, 12.349], [-9.119, -6.894, 12.364], [-3.649, -2.775, 12.379], [-9.16, -2.752, 12.382], [-4.922, -4.888, 12.377], [-10.596, -7.16, 14.354], [-3.63, -0.09, 14.339], [-9.179, -9.467, 14.341], [-3.638, -9.544, 14.344], [-0.871, -0.027, 14.355], [-6.379, -9.5, 14.373], [-5.009, -7.116, 14.366], [-7.766, -2.429, 14.382], [-5.019, -2.383, 14.384], [-6.399, -0.063, 14.404], [-2.248, -2.401, 14.418], [-6.394, -4.793, 14.424], [-7.787, -7.19, 14.414], [-9.173, -4.762, 14.443], [-3.627, -4.837, 14.451], [-5.728, -6.014, 16.526], [-1.589, -3.633, 16.536], [-5.739, -1.264, 16.528], [-5.738, -10.731, 16.502], [-9.895, -8.368, 16.503], [-7.063, -8.315, 16.519], [-2.9, -5.952, 16.534], [-7.071, -3.576, 16.533], [-2.912, -1.185, 16.528], [-11.217, -10.658, 16.505], [-8.481, -10.702, 16.492], [-4.32, -8.339, 16.506], [-8.48, -5.98, 16.542], [-4.326, -3.596, 16.537], [-8.48, -1.227, 16.506], [-4.324, -5.968, 18.635], [-8.478, -3.602, 18.636], [-4.323, -1.234, 18.629], [-4.325, -10.706, 18.616], [-8.481, -8.336, 18.622], [-7.073, -10.669, 18.624], [-11.226, -8.301, 18.632], [-7.066, -5.933, 18.646], [-2.918, -3.567, 18.65], [-7.074, -1.197, 18.638], [-5.728, -8.372, 18.634], [-9.884, -6.006, 18.654], [-5.733, -3.636, 18.652], [-1.574, -1.272, 18.638], [-9.883, -10.745, 18.626], [-3.65, -7.187, 20.754], [-7.809, -4.821, 20.763], [-3.658, -2.451, 20.758], [-7.811, -0.081, 20.748], [-7.807, -9.559, 20.746], [-4.99, -9.486, 20.742], [-9.144, -7.12, 20.76], [-4.993, -4.748, 20.764], [-9.144, -2.381, 20.762], [-4.993, -0.014, 20.75], [-2.246, -0.049, 20.76], [-10.547, -9.523, 20.755], [-6.402, -7.155, 20.766], [-2.248, -4.785, 20.776], [-6.404, -2.415, 20.775], [-10.554, -7.154, 22.87], [-6.401, -4.771, 22.874], [-2.246, -2.434, 22.868], [-6.4, -0.056, 22.858], [-6.398, -9.516, 22.854], [-0.847, -0.041, 22.888], [-9.134, -9.5, 22.873], [-4.989, -7.106, 22.865], [-9.139, -4.756, 22.884], [-4.982, -2.395, 22.897], [-3.65, -9.567, 22.847], [-7.807, -7.173, 22.887], [-3.67, -4.804, 22.9], [-7.82, -2.44, 22.903], [-3.654, -0.082, 22.881]]}, "structure_relaxed_in_r2scan": {"lattice_angstrom": [[-8.308, 0.0, 0.0], [-4.154, -11.84, 0.0], [4.021, 0.894, 39.268]], "species": ["Si", "Si", "Si", "Si", "Si", "Ti", "Si", "Si", "Si", "Si", "Si", "Ti", "Ti", "Ti", "Ti", "Si", "Si", "Si", "Si", "Si", "Si", "Si", "Ti", "Ti", "Ti", "Ti", "Ti", "Si", "As", "As", "As", "As", "As", "As", "As", "In", "In", "In", "In", "Ga", "Ga", "Ga", "Ga", "As", "As", "As", "As", "As", "In", "As", "In", "As", "In", "As", "In", "Ga", "As", "Ga", "As", "Ga", "As", "Ga", "As", "As", "In", "As", "In", "As", "In", "As", "In", "Ga", "As", "Ga", "As", "Ga", "As", "Ga", "As", "As", "In", "As", "In", "As", "In", "As", "In", "Ga", "As", "Ga", "As", "Ga", "As", "Ga", "As", "As", "As", "As", "As", "In", "In", "In", "In", "Ga", "Ga", "Ga", "As", "As", "Ga", "As", "As", "As", "As", "As", "Si", "Ti", "Ti", "Ti", "Si", "Ti", "Ti", "Si", "Si", "Si", "Si", "Si", "Si", "Si", "Si", "Ti", "Si", "Si", "Si", "Si", "Ti", "Si", "Si", "Si", "Ti", "Ti", "Ti", "Si", "Si", "Si", "Si", "Si", "Si", "Si", "Si", "Si", "Si", "Si", "Si", "Si", "Ti", "Ti", "Ti", "Ti", "Ti", "Ti", "Ti", "Ti", "Ti", "Ti", "Si", "Si", "Si", "Si", "Si", "Si", "Si", "Si", "Si", "Si", "Si", "Si", "Si", "Si", "Si", "Si", "Si", "Si", "Si", "Si", "Ti", "Ti", "Ti", "Ti", "Ti", "Ti", "Ti", "Ti", "Ti", "Ti", "Si", "Si", "Si", "Si", "Si", "Si", "Si", "Si", "Si", "Si"], "cartesian_positions_angstrom": [[-7.041, -2.213, -14.3], [-9.67, -11.526, -14.272], [-9.705, -6.868, -14.244], [-6.944, -6.83, -14.251], [-1.472, -2.17, -14.247], [-8.344, -9.221, -14.278], [-5.552, -4.482, -14.202], [-6.953, -11.593, -14.215], [-11.125, -9.228, -14.214], [-2.77, -4.467, -14.208], [-5.575, -9.252, -14.219], [-12.44, -11.607, -14.212], [-4.258, -2.133, -14.183], [-4.168, -6.833, -14.171], [-8.347, -4.506, -14.11], [-6.307, -0.977, -12.499], [-1.39, -0.043, -12.217], [-9.773, -9.063, -12.219], [-6.984, -8.974, -12.22], [-2.793, -2.139, -12.198], [-2.61, -6.815, -12.121], [-5.666, -6.894, -12.144], [-4.149, -4.619, -12.094], [-8.298, -6.743, -12.036], [-4.207, -9.24, -12.05], [-8.455, -2.25, -11.981], [-8.306, -11.58, -11.998], [-9.899, -4.571, -11.962], [-6.797, -4.527, -11.894], [-10.619, -10.651, -10.778], [-6.322, -10.474, -10.579], [-4.071, -6.962, -9.591], [-4.098, -1.366, -9.62], [-8.31, -1.335, -9.49], [-8.293, -7.101, -9.373], [-6.215, -2.967, -9.527], [-2.014, -3.11, -9.503], [-10.339, -8.685, -9.046], [-6.127, -8.45, -8.822], [-4.143, -0.112, -7.381], [-4.146, -5.889, -7.284], [-8.29, -0.04, -7.295], [-8.3, -5.862, -7.254], [-6.217, -4.508, -7.347], [-2.074, -4.536, -7.294], [-10.365, -10.538, -7.193], [-6.213, -10.528, -7.198], [-8.308, -7.283, -5.193], [-10.385, -8.88, -5.193], [-4.154, -7.283, -5.193], [-6.231, -8.88, -5.193], [-4.154, -1.363, -5.193], [-6.231, -2.96, -5.193], [-8.308, -1.363, -5.193], [-2.077, -2.96, -5.193], [-8.308, -5.92, -3.116], [-10.385, -10.478, -3.116], [-4.154, -5.92, -3.116], [-6.231, -10.478, -3.116], [-4.154, 0.0, -3.116], [-6.231, -4.557, -3.116], [-8.308, 0.0, -3.116], [-2.077, -4.557, -3.116], [-8.308, -7.283, -1.038], [-10.385, -8.88, -1.038], [-4.154, -7.283, -1.038], [-6.231, -8.88, -1.038], [-4.154, -1.363, -1.038], [-6.231, -2.96, -1.038], [-8.308, -1.363, -1.038], [-2.077, -2.96, -1.038], [-8.308, -5.92, 1.038], [-10.385, -10.478, 1.038], [-4.154, -5.92, 1.038], [-6.231, -10.478, 1.038], [-4.154, 0.0, 1.038], [-6.231, -4.557, 1.038], [-8.308, 0.0, 1.038], [-2.077, -4.557, 1.038], [-8.308, -7.283, 3.116], [-10.385, -8.88, 3.116], [-4.154, -7.283, 3.116], [-6.231, -8.88, 3.116], [-4.154, -1.363, 3.116], [-6.231, -2.96, 3.116], [-8.308, -1.363, 3.116], [-2.077, -2.96, 3.116], [-8.308, -5.92, 5.193], [-10.385, -10.478, 5.193], [-4.154, -5.92, 5.193], [-6.231, -10.478, 5.193], [-4.154, 0.0, 5.193], [-6.231, -4.557, 5.193], [-8.308, 0.0, 5.193], [-2.077, -4.557, 5.193], [-8.281, -1.519, 7.079], [-4.178, -1.441, 7.158], [-8.282, -7.318, 7.175], [-4.151, -7.228, 7.305], [-10.422, -8.851, 7.299], [-6.182, -8.874, 7.316], [-2.095, -3.043, 7.384], [-6.205, -3.133, 7.462], [-8.349, 0.155, 8.801], [-4.183, 0.265, 8.899], [-8.255, -5.878, 9.16], [-10.493, -10.383, 9.445], [-6.2, -10.438, 9.475], [-4.014, -6.131, 9.581], [-2.001, -4.569, 9.601], [-6.187, -4.586, 9.846], [-8.382, -8.181, 10.635], [-4.482, -1.434, 10.7], [-8.292, -1.412, 10.689], [-3.865, -7.135, 11.932], [-10.498, -9.437, 12.09], [-2.261, -0.1, 12.168], [-6.409, -2.564, 12.211], [-4.863, -9.432, 12.225], [-6.438, -7.138, 12.282], [-2.263, -4.844, 12.235], [-7.771, -9.749, 12.294], [-5.065, 0.136, 12.326], [-7.923, -4.769, 12.354], [-7.854, 0.207, 12.325], [-9.099, -6.902, 12.414], [-3.641, -2.745, 12.381], [-9.175, -2.679, 12.382], [-4.879, -4.888, 12.387], [-10.612, -7.163, 14.343], [-3.652, -0.095, 14.346], [-9.175, -9.469, 14.333], [-3.635, -9.541, 14.356], [-0.863, -0.044, 14.35], [-6.37, -9.489, 14.349], [-5.01, -7.115, 14.386], [-7.793, -2.424, 14.379], [-5.026, -2.405, 14.393], [-6.419, -0.054, 14.41], [-2.252, -2.412, 14.436], [-6.412, -4.796, 14.41], [-7.795, -7.174, 14.436], [-9.188, -4.768, 14.458], [-3.632, -4.834, 14.457], [-5.73, -5.999, 16.534], [-1.587, -3.616, 16.56], [-5.743, -1.273, 16.538], [-5.744, -10.727, 16.494], [-9.897, -8.362, 16.505], [-7.069, -8.322, 16.53], [-2.908, -5.967, 16.546], [-7.077, -3.573, 16.54], [-2.922, -1.182, 16.542], [-11.232, -10.676, 16.516], [-8.49, -10.705, 16.493], [-4.331, -8.342, 16.519], [-8.483, -5.971, 16.559], [-4.332, -3.593, 16.55], [-8.488, -1.227, 16.511], [-4.329, -5.968, 18.653], [-8.485, -3.604, 18.664], [-4.33, -1.236, 18.653], [-4.333, -10.705, 18.629], [-8.488, -8.337, 18.639], [-7.082, -10.679, 18.632], [-11.237, -8.314, 18.643], [-7.074, -5.939, 18.665], [-2.927, -3.576, 18.674], [-7.086, -1.205, 18.653], [-5.733, -8.362, 18.648], [-9.882, -5.992, 18.678], [-5.738, -3.626, 18.668], [-1.578, -1.266, 18.648], [-9.882, -10.737, 18.639], [-3.653, -7.182, 20.769], [-7.813, -4.814, 20.787], [-3.654, -2.441, 20.779], [-7.818, -0.076, 20.766], [-7.807, -9.553, 20.76], [-5.0, -9.491, 20.758], [-9.155, -7.132, 20.779], [-5.008, -4.762, 20.78], [-9.144, -2.38, 20.782], [-5.0, -0.018, 20.768], [-2.251, -0.05, 20.774], [-10.554, -9.521, 20.773], [-6.409, -7.152, 20.781], [-2.254, -4.783, 20.802], [-6.406, -2.413, 20.796], [-10.564, -7.166, 22.899], [-6.409, -4.781, 22.904], [-2.245, -2.434, 22.891], [-6.402, -0.046, 22.889], [-6.408, -9.516, 22.887], [-0.848, -0.032, 22.918], [-9.136, -9.504, 22.908], [-5.002, -7.12, 22.882], [-9.14, -4.768, 22.919], [-4.983, -2.406, 22.924], [-3.654, -9.57, 22.876], [-7.822, -7.173, 22.915], [-3.681, -4.8, 22.925], [-7.822, -2.44, 22.932], [-3.646, -0.07, 22.906]]}}, {"contact_face": "(001)", "contact_strains_percent": [0.9, -0.9], "area_angstrom2": 98.4, "formula": "As46Ga21In21Si80Ti44", "electron_barrier_eV": -0.26, "hole_barrier_eV": 0.78, "interface_energy_J_per_m2": 1.52, "rough_electron_barriers_at_the_semiconductors_upper_and_lower_faces_from_the_field_in_its_middle_eV": [-0.04, -0.48], "depth_of_the_deepest_atom_whose_bonding_differs_from_the_bulks_angstrom": 4.5, "k_mesh": [4, 2, 1], "largest_force_eV_per_angstrom": 0.067, "relaxation_settled": true, "thickest_mixed_layer_angstrom": 0.5, "contact_atoms": 124, "contact_atoms_over_3.6_angstrom_from_the_semiconductors": 94, "structure_from_the_learned_potential": {"lattice_angstrom": [[-8.308, 0.0, 0.0], [-4.154, -11.84, 0.0], [-0.173, -4.762, 41.04]], "species": ["Si", "Si", "Ti", "Si", "Si", "Ti", "Ti", "Si", "Ti", "Si", "Si", "Ti", "Si", "Si", "Si", "Si", "Si", "Si", "Si", "Ti", "Si", "Si", "Si", "Si", "Si", "Si", "Ti", "Ti", "Ti", "Ti", "As", "As", "As", "Ga", "Ti", "Ti", "As", "As", "As", "As", "In", "In", "In", "In", "Ga", "Ga", "Ga", "As", "As", "Ga", "As", "As", "As", "In", "As", "In", "As", "In", "As", "In", "Ga", "As", "Ga", "As", "Ga", "As", "Ga", "As", "As", "In", "As", "In", "As", "In", "As", "In", "Ga", "As", "Ga", "As", "Ga", "As", "Ga", "As", "As", "In", "As", "In", "As", "In", "As", "In", "Ga", "As", "Ga", "As", "Ga", "As", "Ga", "As", "As", "As", "As", "As", "In", "In", "In", "In", "Ga", "Ga", "Ga", "Ga", "As", "As", "As", "As", "In", "Ti", "Ti", "As", "As", "As", "Ti", "Ti", "Ti", "Ti", "Si", "Si", "Si", "Si", "Ti", "Si", "Si", "Si", "Si", "Si", "Si", "Si", "Ti", "Ti", "Si", "Si", "Si", "Si", "Si", "Si", "Ti", "Si", "Si", "Ti", "Si", "Ti", "Ti", "Ti", "Ti", "Ti", "Ti", "Si", "Si", "Si", "Si", "Si", "Si", "Si", "Si", "Si", "Si", "Ti", "Ti", "Ti", "Ti", "Ti", "Si", "Si", "Si", "Si", "Si", "Si", "Si", "Si", "Si", "Si", "Ti", "Ti", "Ti", "Ti", "Ti", "Si", "Si", "Si", "Si", "Si", "Si", "Si", "Si", "Si", "Si", "Ti", "Ti", "Ti", "Ti", "Ti", "Si", "Si", "Si", "Si", "Si", "Si", "Si", "Si", "Si", "Si"], "cartesian_positions_angstrom": [[-8.855, -6.9, -15.419], [-4.754, -9.177, -15.397], [-6.056, -6.816, -15.413], [-3.259, -2.026, -15.41], [-8.864, -2.132, -15.405], [-10.263, -9.198, -15.4], [-6.053, -2.104, -15.411], [-11.551, -11.59, -15.385], [-1.905, -4.453, -15.387], [-7.383, -4.453, -15.374], [-7.438, -9.182, -15.365], [-6.063, -11.556, -15.374], [-8.876, -11.581, -15.374], [-3.265, -6.809, -15.33], [-4.71, -4.471, -15.321], [-9.502, -5.778, -13.361], [-9.396, -10.289, -13.346], [-7.005, -5.795, -13.305], [-5.355, -8.055, -13.298], [-4.025, -10.413, -13.289], [-7.028, -1.097, -13.305], [-5.088, -3.07, -13.277], [-2.596, -3.139, -13.277], [-1.178, -1.008, -13.253], [-11.069, -8.054, -13.216], [-6.707, -10.24, -13.227], [-8.206, -3.371, -13.214], [-8.193, -8.037, -13.171], [-3.922, -5.592, -13.133], [-3.866, -0.805, -13.19], [-6.034, -4.435, -11.635], [-10.604, -11.322, -11.576], [-1.854, -4.353, -11.336], [-5.634, -11.514, -11.206], [-10.31, -6.848, -11.17], [-8.191, -10.577, -11.116], [-8.173, -8.043, -10.476], [-4.161, -1.104, -9.539], [-4.002, -7.3, -9.556], [-8.447, -1.13, -9.432], [-5.849, -9.242, -9.632], [-6.3, -2.701, -9.469], [-10.432, -9.277, -9.449], [-2.152, -2.764, -9.23], [-4.135, -6.073, -7.347], [-4.131, -0.037, -7.283], [-8.373, -0.006, -7.239], [-6.17, -4.51, -7.435], [-2.123, -4.569, -7.314], [-8.278, -5.61, -6.943], [-6.249, -10.422, -7.285], [-10.386, -10.554, -7.207], [-8.308, -7.283, -5.193], [-10.385, -8.88, -5.193], [-4.154, -7.283, -5.193], [-6.231, -8.88, -5.193], [-4.154, -1.363, -5.193], [-6.231, -2.96, -5.193], [-8.308, -1.363, -5.193], [-2.077, -2.96, -5.193], [-8.308, -5.92, -3.116], [-10.385, -10.478, -3.116], [-4.154, -5.92, -3.116], [-6.231, -10.478, -3.116], [-4.154, 0.0, -3.116], [-6.231, -4.557, -3.116], [-8.308, 0.0, -3.116], [-2.077, -4.557, -3.116], [-8.308, -7.283, -1.038], [-10.385, -8.88, -1.038], [-4.154, -7.283, -1.038], [-6.231, -8.88, -1.038], [-4.154, -1.363, -1.038], [-6.231, -2.96, -1.038], [-8.308, -1.363, -1.038], [-2.077, -2.96, -1.038], [-8.308, -5.92, 1.038], [-10.385, -10.478, 1.038], [-4.154, -5.92, 1.038], [-6.231, -10.478, 1.038], [-4.154, 0.0, 1.038], [-6.231, -4.557, 1.038], [-8.308, 0.0, 1.038], [-2.077, -4.557, 1.038], [-8.308, -7.283, 3.116], [-10.385, -8.88, 3.116], [-4.154, -7.283, 3.116], [-6.231, -8.88, 3.116], [-4.154, -1.363, 3.116], [-6.231, -2.96, 3.116], [-8.308, -1.363, 3.116], [-2.077, -2.96, 3.116], [-8.308, -5.92, 5.193], [-10.385, -10.478, 5.193], [-4.154, -5.92, 5.193], [-6.231, -10.478, 5.193], [-4.154, 0.0, 5.193], [-6.231, -4.557, 5.193], [-8.308, 0.0, 5.193], [-2.077, -4.557, 5.193], [-8.361, -7.418, 7.159], [-4.175, -7.346, 7.206], [-4.121, -1.356, 7.192], [-8.284, -1.339, 7.246], [-2.036, -2.939, 7.225], [-6.204, -2.973, 7.362], [-6.259, -8.998, 7.404], [-10.43, -9.049, 7.452], [-8.345, -6.05, 9.129], [-3.981, -5.961, 9.197], [-8.327, 0.235, 9.146], [-4.089, 0.008, 9.242], [-2.017, -4.495, 9.381], [-6.266, -10.338, 9.721], [-10.321, -10.541, 9.74], [-5.771, -4.122, 9.94], [-3.738, -2.364, 10.564], [-6.273, -6.584, 10.742], [-8.256, -3.899, 10.817], [-3.997, -7.818, 10.952], [-8.669, -1.384, 10.98], [-8.519, -7.913, 11.201], [-6.221, -9.198, 12.602], [-6.299, 0.218, 12.742], [-6.163, -4.43, 12.818], [-10.431, -6.876, 12.826], [-0.815, 0.293, 12.87], [-7.461, -2.214, 12.899], [-4.792, -6.636, 12.891], [-3.481, -9.365, 12.898], [-2.061, -2.12, 12.924], [-7.523, -6.612, 12.933], [-3.427, 0.235, 12.917], [-9.24, -9.384, 12.94], [-3.413, -4.473, 12.952], [-4.864, -1.991, 13.016], [-9.17, -4.528, 13.005], [-6.968, -8.065, 14.918], [-8.337, -0.939, 14.994], [-4.177, -8.027, 14.985], [-5.546, -10.349, 14.975], [-9.673, -8.031, 14.993], [-11.149, -10.444, 15.015], [-2.84, -0.9, 15.02], [-5.543, -0.872, 15.043], [-2.832, -5.674, 15.03], [-8.323, -10.392, 15.048], [-6.955, -3.345, 15.055], [-5.526, -5.622, 15.048], [-4.165, -3.28, 15.076], [-1.341, -3.291, 15.057], [-8.322, -5.687, 15.076], [-2.086, 0.269, 17.145], [-6.242, -2.112, 17.165], [-2.089, -4.486, 17.161], [-6.258, -6.861, 17.136], [-10.402, -9.226, 17.139], [-4.908, 0.266, 17.168], [-9.056, -2.095, 17.161], [-4.902, -4.484, 17.172], [-9.08, -6.866, 17.167], [-4.911, -9.209, 17.128], [-7.591, 0.243, 17.143], [-3.421, -2.101, 17.169], [-7.587, -4.485, 17.174], [-3.435, -6.866, 17.145], [-7.571, -9.209, 17.151], [-4.171, -0.928, 19.28], [-8.323, -3.294, 19.279], [-4.162, -5.672, 19.276], [-8.32, -8.036, 19.278], [-4.172, -10.399, 19.268], [-1.356, -0.921, 19.28], [-5.509, -3.298, 19.284], [-9.657, -5.669, 19.28], [-5.5, -8.031, 19.272], [-9.665, -10.396, 19.279], [-6.991, -0.926, 19.283], [-2.831, -3.295, 19.281], [-6.979, -5.673, 19.278], [-11.144, -8.04, 19.276], [-6.993, -10.4, 19.274], [-2.089, -2.116, 21.402], [-6.244, -4.485, 21.4], [-10.394, -6.853, 21.401], [-6.24, -9.221, 21.396], [-6.245, 0.255, 21.404], [-4.907, -2.118, 21.397], [-9.06, -4.483, 21.399], [-4.9, -6.856, 21.401], [-9.06, -9.224, 21.4], [-0.753, 0.257, 21.404], [-7.585, -2.111, 21.406], [-3.429, -4.48, 21.398], [-7.576, -6.855, 21.4], [-3.424, -9.219, 21.404], [-3.423, 0.253, 21.403], [-4.172, -3.299, 23.521], [-8.317, -5.674, 23.515], [-4.164, -8.034, 23.536], [-8.312, -10.407, 23.527], [-8.315, -0.921, 23.535], [-1.351, -3.306, 23.523], [-5.499, -5.671, 23.513], [-9.658, -8.047, 23.516], [-5.494, -10.395, 23.521], [-5.513, -0.946, 23.514], [-6.996, -3.305, 23.516], [-2.823, -5.65, 23.52], [-6.98, -8.039, 23.518], [-11.136, -10.398, 23.536], [-2.83, -0.935, 23.526]]}, "structure_relaxed_in_r2scan": {"lattice_angstrom": [[-8.308, 0.0, 0.0], [-4.154, -11.84, 0.0], [-0.176, -4.735, 41.123]], "species": ["Si", "Si", "Ti", "Si", "Si", "Ti", "Ti", "Si", "Ti", "Si", "Si", "Ti", "Si", "Si", "Si", "Si", "Si", "Si", "Si", "Ti", "Si", "Si", "Si", "Si", "Si", "Si", "Ti", "Ti", "Ti", "Ti", "As", "As", "As", "Ga", "Ti", "Ti", "As", "As", "As", "As", "In", "In", "In", "In", "Ga", "Ga", "Ga", "As", "As", "Ga", "As", "As", "As", "In", "As", "In", "As", "In", "As", "In", "Ga", "As", "Ga", "As", "Ga", "As", "Ga", "As", "As", "In", "As", "In", "As", "In", "As", "In", "Ga", "As", "Ga", "As", "Ga", "As", "Ga", "As", "As", "In", "As", "In", "As", "In", "As", "In", "Ga", "As", "Ga", "As", "Ga", "As", "Ga", "As", "As", "As", "As", "As", "In", "In", "In", "In", "Ga", "Ga", "Ga", "Ga", "As", "As", "As", "As", "In", "Ti", "Ti", "As", "As", "As", "Ti", "Ti", "Ti", "Ti", "Si", "Si", "Si", "Si", "Ti", "Si", "Si", "Si", "Si", "Si", "Si", "Si", "Ti", "Ti", "Si", "Si", "Si", "Si", "Si", "Si", "Ti", "Si", "Si", "Ti", "Si", "Ti", "Ti", "Ti", "Ti", "Ti", "Ti", "Si", "Si", "Si", "Si", "Si", "Si", "Si", "Si", "Si", "Si", "Ti", "Ti", "Ti", "Ti", "Ti", "Si", "Si", "Si", "Si", "Si", "Si", "Si", "Si", "Si", "Si", "Ti", "Ti", "Ti", "Ti", "Ti", "Si", "Si", "Si", "Si", "Si", "Si", "Si", "Si", "Si", "Si", "Ti", "Ti", "Ti", "Ti", "Ti", "Si", "Si", "Si", "Si", "Si", "Si", "Si", "Si", "Si", "Si"], "cartesian_positions_angstrom": [[-8.861, -6.901, -15.431], [-4.765, -9.21, -15.441], [-6.062, -6.838, -15.414], [-3.271, -2.05, -15.433], [-8.864, -2.134, -15.438], [-10.275, -9.221, -15.408], [-6.066, -2.12, -15.45], [-11.559, -11.621, -15.41], [-1.912, -4.47, -15.392], [-7.383, -4.476, -15.397], [-7.443, -9.221, -15.387], [-6.08, -11.58, -15.367], [-8.894, -11.58, -15.388], [-3.279, -6.838, -15.356], [-4.719, -4.469, -15.328], [-9.493, -5.784, -13.371], [-9.429, -10.303, -13.34], [-7.011, -5.795, -13.307], [-5.321, -8.119, -13.33], [-4.025, -10.429, -13.305], [-7.009, -1.108, -13.335], [-5.093, -3.05, -13.284], [-2.591, -3.145, -13.278], [-1.199, -1.049, -13.24], [-11.026, -8.026, -13.204], [-6.747, -10.284, -13.237], [-8.203, -3.375, -13.242], [-8.195, -8.066, -13.18], [-3.902, -5.602, -13.146], [-3.884, -0.818, -13.201], [-6.01, -4.444, -11.64], [-10.63, -11.369, -11.572], [-1.887, -4.34, -11.312], [-5.612, -11.525, -11.21], [-10.277, -6.831, -11.169], [-8.218, -10.501, -11.131], [-8.056, -7.947, -10.518], [-4.177, -1.052, -9.53], [-3.936, -7.318, -9.51], [-8.479, -1.157, -9.376], [-5.782, -9.23, -9.679], [-6.302, -2.662, -9.488], [-10.323, -9.257, -9.437], [-2.203, -2.755, -9.235], [-4.135, -6.065, -7.344], [-4.147, -0.019, -7.281], [-8.387, 0.015, -7.229], [-6.161, -4.491, -7.448], [-2.135, -4.557, -7.31], [-8.272, -5.6, -6.961], [-6.259, -10.4, -7.296], [-10.404, -10.536, -7.187], [-8.308, -7.283, -5.193], [-10.385, -8.88, -5.193], [-4.154, -7.283, -5.193], [-6.231, -8.88, -5.193], [-4.154, -1.363, -5.193], [-6.231, -2.96, -5.193], [-8.308, -1.363, -5.193], [-2.077, -2.96, -5.193], [-8.308, -5.92, -3.116], [-10.385, -10.478, -3.116], [-4.154, -5.92, -3.116], [-6.231, -10.478, -3.116], [-4.154, 0.0, -3.116], [-6.231, -4.557, -3.116], [-8.308, 0.0, -3.116], [-2.077, -4.557, -3.116], [-8.308, -7.283, -1.038], [-10.385, -8.88, -1.038], [-4.154, -7.283, -1.038], [-6.231, -8.88, -1.038], [-4.154, -1.363, -1.038], [-6.231, -2.96, -1.038], [-8.308, -1.363, -1.038], [-2.077, -2.96, -1.038], [-8.308, -5.92, 1.038], [-10.385, -10.478, 1.038], [-4.154, -5.92, 1.038], [-6.231, -10.478, 1.038], [-4.154, 0.0, 1.038], [-6.231, -4.557, 1.038], [-8.308, 0.0, 1.038], [-2.077, -4.557, 1.038], [-8.308, -7.283, 3.116], [-10.385, -8.88, 3.116], [-4.154, -7.283, 3.116], [-6.231, -8.88, 3.116], [-4.154, -1.363, 3.116], [-6.231, -2.96, 3.116], [-8.308, -1.363, 3.116], [-2.077, -2.96, 3.116], [-8.308, -5.92, 5.193], [-10.385, -10.478, 5.193], [-4.154, -5.92, 5.193], [-6.231, -10.478, 5.193], [-4.154, 0.0, 5.193], [-6.231, -4.557, 5.193], [-8.308, 0.0, 5.193], [-2.077, -4.557, 5.193], [-8.342, -7.402, 7.165], [-4.149, -7.344, 7.193], [-4.112, -1.35, 7.18], [-8.273, -1.345, 7.219], [-2.037, -2.932, 7.222], [-6.185, -2.952, 7.33], [-6.234, -8.985, 7.407], [-10.4, -9.048, 7.458], [-8.349, -6.05, 9.164], [-4.062, -5.928, 9.194], [-8.28, 0.266, 9.098], [-4.024, -0.062, 9.297], [-2.038, -4.506, 9.362], [-6.228, -10.354, 9.678], [-10.276, -10.547, 9.694], [-5.86, -4.056, 9.841], [-3.738, -2.483, 10.559], [-6.276, -6.527, 10.787], [-8.253, -3.813, 10.806], [-4.003, -7.841, 10.926], [-8.617, -1.315, 10.966], [-8.458, -7.975, 11.202], [-6.204, -9.209, 12.622], [-6.28, 0.222, 12.749], [-6.189, -4.467, 12.848], [-10.432, -6.899, 12.841], [-0.752, 0.272, 12.886], [-7.438, -2.2, 12.881], [-4.785, -6.647, 12.882], [-3.464, -9.372, 12.908], [-2.078, -2.094, 12.904], [-7.534, -6.635, 12.954], [-3.45, 0.294, 12.936], [-9.226, -9.39, 12.963], [-3.405, -4.475, 12.936], [-4.862, -1.99, 13.019], [-9.155, -4.54, 12.95], [-6.97, -8.057, 14.944], [-8.338, -0.954, 14.998], [-4.164, -8.039, 14.985], [-5.55, -10.364, 14.999], [-9.657, -8.046, 15.015], [-11.15, -10.446, 15.038], [-2.843, -0.9, 15.025], [-5.544, -0.894, 15.069], [-2.831, -5.67, 15.051], [-8.324, -10.392, 15.09], [-6.966, -3.338, 15.071], [-5.532, -5.642, 15.064], [-4.172, -3.292, 15.077], [-1.346, -3.308, 15.048], [-8.327, -5.681, 15.087], [-2.106, 0.265, 17.177], [-6.253, -2.116, 17.194], [-2.099, -4.481, 17.188], [-6.266, -6.859, 17.164], [-10.404, -9.225, 17.164], [-4.907, 0.261, 17.205], [-9.062, -2.101, 17.181], [-4.896, -4.481, 17.201], [-9.07, -6.86, 17.199], [-4.907, -9.211, 17.144], [-7.62, 0.238, 17.172], [-3.436, -2.108, 17.191], [-7.611, -4.485, 17.204], [-3.452, -6.868, 17.166], [-7.579, -9.205, 17.191], [-4.174, -0.929, 19.315], [-8.332, -3.294, 19.317], [-4.166, -5.673, 19.315], [-8.329, -8.035, 19.322], [-4.183, -10.399, 19.307], [-1.374, -0.925, 19.313], [-5.528, -3.296, 19.32], [-9.68, -5.669, 19.311], [-5.52, -8.028, 19.305], [-9.684, -10.398, 19.318], [-6.981, -0.924, 19.316], [-2.824, -3.294, 19.315], [-6.971, -5.674, 19.312], [-11.132, -8.044, 19.307], [-6.988, -10.401, 19.31], [-2.104, -2.114, 21.451], [-6.254, -4.48, 21.44], [-10.406, -6.85, 21.44], [-6.244, -9.22, 21.437], [-6.26, 0.258, 21.456], [-4.904, -2.109, 21.442], [-9.053, -4.483, 21.44], [-4.895, -6.854, 21.445], [-9.052, -9.223, 21.447], [-0.746, 0.258, 21.45], [-7.611, -2.108, 21.451], [-3.454, -4.477, 21.441], [-7.603, -6.85, 21.438], [-3.445, -9.218, 21.451], [-3.449, 0.254, 21.446], [-4.183, -3.294, 23.573], [-8.318, -5.666, 23.562], [-4.184, -8.033, 23.592], [-8.314, -10.404, 23.58], [-8.327, -0.918, 23.585], [-1.365, -3.319, 23.577], [-5.517, -5.658, 23.562], [-9.682, -8.039, 23.575], [-5.505, -10.4, 23.576], [-5.533, -0.94, 23.572], [-6.997, -3.292, 23.562], [-2.81, -5.645, 23.577], [-6.986, -8.036, 23.556], [-11.127, -10.387, 23.595], [-2.827, -0.929, 23.579]]}}], "notes_on_the_results": {"notes": ["in cells 3 and 4 the two interfaces together are rich in the semiconductor's anions, as the search could choose among a face's endings and add atoms; a real contact with fewer to draw on could have another barrier", "at electron barriers under 0.17 eV the Fermi level is inside r²SCAN's own conduction band, whose electrons may hold the barrier up", "the search could add or remove atoms at the chemical potentials given, as if from a reservoir, and the interface energy includes what that gained; had the two crystals been their only source, with pure elements left over or the alloy's proportions shifted, the same cells would give 1.71 J/m², or less if those elements reacted in turn", "the calculated gap is 0.2 to 0.4 eV narrower than the measured one"]}, "run_times": ["structure search with the learned potential PET-MAD, 6 runs (136 to 212 atoms): 664 to 1,099 s each on 16 vCPUs (AMD EPYC).", "r²SCAN relaxation in our DFT code, 4 runs (193 to 212 atoms): 260 to 1,049 s each on 16 vCPUs (Intel Xeon).", "r²SCAN single point in our DFT code (193 atoms): 305 s on 60 vCPUs (AMD EPYC).", "r²SCAN single point in our DFT code, 3 runs (203 to 212 atoms): 182 to 194 s each on 60 vCPUs (AMD EPYC)."]}